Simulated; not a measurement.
{"formula": "Y2Rh3Si", "space_group": "R-3m", "property": "relaxed structure and formation energy", "method": {"name": "r²SCAN", "program": "dft", "known_error": "On alloys and other crystals with few anions or none in our tests, it missed measured formation enthalpies by 0.05 eV per atom and volumes by 1.5% on average. Its competing phases and elements may have used any of our builds. Put on one zero, their energies agreed within 0.13 meV per atom in nine of ten, but about one magnetic run in fifty ended in another state."}, "notes": ["A learned potential took the relaxation's first steps, and DFT finished it. No distortion of lower symmetry was looked for, except any that an order of spins or orbitals brings, so the crystal may be unstable against one.", "The hull is built from a list of measured and predicted phases of these elements, in the same method. Most of those were relaxed by a learned potential and then loosely by DFT, which in a few left the potential's cell as it was.", "In our tests the cohesive energies of 22 transition metals missed by 0.4 eV per atom on average, and a compound carries its elements' errors in proportion.", "The states at the Fermi level are averaged over about 0.1 eV.", "The formation energy is relative to hcp Y (ferromagnetic in r²SCAN, unlike the real metal; the moments lower that metal by about 40 meV per Y atom), fcc Rh and diamond Si.", "Our list of phases has no other structure of this formula, so none was compared."], "values": {"formation_energy_eV_per_atom": -1.0, "energy_above_hull_meV_per_atom": 23, "cohesive_energy_eV_per_atom": 5.87, "band_gap_eV": 0.0, "states_at_fermi_level_per_eV_per_atom": 0.49, "unenhanced_sommerfeld_coefficient_mJ_per_K2_per_mol_of_atoms": 1.16, "density_g_per_cm3": 8.28, "volume_Å3_per_atom": 17.21, "magnetic_order": "none", "dimensions_of_bonding": 3, "is_polar": false, "nearest_neighbours_Å": {"Rh–Si": 2.51, "Y–Rh": 2.85}, "neighbours": {"Y": "9 Rh (3 at 2.85 and 6 at 3.16 Å), 4 Y (1 at 3.01 and 3 at 3.32 Å) and 3 Si at 3.24 Å", "Rh": "2 Si at 2.51 Å (180° apart), 4 Rh at 2.78 Å and 6 Y (2 at 2.85 and 4 at 3.16 Å)", "Si": "6 Rh at 2.51 Å and 6 Y at 3.24 Å [icosahedron]"}, "lowest_mixture_of_other_formulas": [{"formula": "YRh2Si", "space_group": "Cmcm", "share_of_atoms": 0.667, "formation_energy_eV_per_atom": -1.097, "structure_is_by_analogy": true}, {"formula": "YRh", "space_group": "Pm-3m", "share_of_atoms": 0.333, "formation_energy_eV_per_atom": -0.874, "structure_is_from": "the Materials Project"}], "energy_above_that_mixture_meV_per_atom": 23}, "structure": {"cell": {"a": 5.555, "c": 11.591}, "sites": [["Y", "6c", 0, 0, 0.3703], ["Rh", "9d", 0.5, 0, 0.5], ["Si", "3a", 0, 0, 0]], "relaxed_in": "r²SCAN", "before_relaxation": {"source": "a calculated one from the Open Quantum Materials Database", "space_group": "R-3m", "cell": {"a": 5.586, "c": 11.72}, "sites": [["Y", "6c", 0, 0, 0.3712], ["Rh", "9d", 0.5, 0, 0.5], ["Si", "3a", 0, 0, 0]]}}, "notes_on_the_results": {"notes": ["The relaxed crystal is itself among the listed phases, one built by analogy.", "No lower state came from starting with parallel spins."]}, "run_times": {"relaxation_and_ground_state": ["The learned potential PET-MAD, first guess at the structure, which DFT may not use (6 atoms): 14 s on 4 vCPUs (AMD EPYC).", "r²SCAN single point, 5 runs (6 atoms): from 6 s (7×7×7 k-mesh, light settings) to 11 s (10×10×10 k-mesh) on 4 vCPUs (AMD EPYC), summing to 40 s.", "r²SCAN relaxation (6 atoms, 500 k-points, 5 steps): 11 s on 4 vCPUs (AMD EPYC).", "r²SCAN single point with band energies (6 atoms, 484 k-points, bands at 247 k-points): 13 s on 4 vCPUs (AMD EPYC).", "Together these used 5.2 vCPU-minutes."]}}